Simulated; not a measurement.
{"formula": "Ti3Al", "space_group": "Pmmn", "property": "electric field gradients and quadrupole couplings", "method": {"name": "r²SCAN", "program": "dft", "known_error": "In our tests on 74 crystals, none a known magnet or with a U, 83 quadrupole couplings lay typically 10% from the measured ones, but small ones can be far off, and in four salts with nearly degenerate d orbitals Fe's Mössbauer splittings were mostly 1.6 to 3 times too large."}, "notes": ["The gradients are for atoms at rest. Vzz is the tensor's principal value of largest size. A coupling is the size of eQVzz/h, for the isotope's tabulated quadrupole moment Q (Stone, IAEA, INDC(NDS)-0833, 2021). A site's number counts its element's sites in the structure's order.", "The gradients are those of the magnetic state, whose order, uneven filling of the orbitals or slight distortion can give a site a gradient or an asymmetry that the structure's symmetry forbids. Where it makes a site's atoms differ, the largest is given. An NQR line leaves out the hyperfine field of that order, which would split it."], "caution": "Some of these results are doubtful; see the notes after them.", "values": {"sites": {"Ti1": {"Vzz_1e21_V_per_m2": -3.89, "asymmetry": 0.25, "isotope": "49Ti", "quadrupole_coupling_size_MHz": 23.2, "highest_NQR_line_MHz": 4.95}, "Ti2": {"Vzz_1e21_V_per_m2": -0.86, "asymmetry": 0.52, "isotope": "49Ti", "quadrupole_coupling_size_MHz": 5.16, "highest_NQR_line_MHz": 1.08}, "Al": {"Vzz_1e21_V_per_m2": 0.47, "asymmetry": 0.6, "Vzz_axis": "along c", "isotope": "27Al", "quadrupole_coupling_size_MHz": 1.66, "highest_NQR_line_MHz": 0.468}}}, "structure": {"origin_choice": 2, "cell": {"a": 4.642, "b": 5.589, "c": 5.149}, "sites": [["Ti", "2a", 0.25, 0.25, 0.1387], ["Ti", "4e", 0.25, 0.0024, 0.6524], ["Al", "2b", 0.25, 0.75, 0.1644]], "relaxed_in": "r²SCAN", "starting_structure": "a calculated one from the Open Quantum Materials Database"}, "ground_state": {"method": "r²SCAN", "program": "dft", "energy_above_hull_meV_per_atom": 13, "magnetic_order": "antiferromagnetic"}, "notes_on_the_results": {"notes": ["By Löwdin's projections, Al's p orbital along the axis of Vzz holds 0.95 electrons, and the two across it 0.94 each on average. These counts move charge from anions to cations, so they compare only between sites with like neighbours, and to about 0.03 electron. In our tests an imbalance of under 0.2 electron followed the gradient poorly.", "At Ti1 and Ti2, a coarser mesh of k-points may change the gradient by up to a quarter, or by 0.04 × 10²¹ V/m² where it is small.", "The remaining notes are on the crystal's structure and ground state.", "The crystal lies 13 meV per atom above another structure of this formula, one from the Materials Project in space group P6_3/mmc.", "DFT often gives a metal weak moments that the real one lacks, so this one's may not be real."]}, "run_times": {"this_property": ["r²SCAN single point with electric field gradients, 2 runs (8 atoms, spin-polarised): 1.9 min (1,440 k-points) and 4.2 min (2,880 k-points) on 16 vCPUs (AMD EPYC).", "r²SCAN single point (8 atoms, 672 k-points, spin-polarised): 68 s on 16 vCPUs (AMD EPYC).", "Together these used 1.9 vCPU-hours."]}}